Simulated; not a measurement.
{"formula": "Nb3Cr3N", "space_group": "Fd-3m", "property": "surface energy and work function", "of": {"face": "(1 1 0)", "terminations": ["2 Nb, with CrN at 0.47 Å beneath it as cut", "Cr, with Nb2Cr3N at 1.28 Å beneath it as cut"]}, "method": {"name": "r²SCAN on a slab", "program": "dft", "known_error": "In our r²SCAN tests on four faces of Fe and Ni, work functions were 0.25 to 1.0 eV too low, and Fe's mean surface energy matched measurement; other magnets' are untested."}, "notes": ["Those differ slightly, which adds to the error of any difference between the runs, and can by itself fail a check.", "The slab was started in the crystal's magnetic order, and no other was tried at the face.", "The surface stress is rough: in our test on one face of a metal, it went from 0.8 to 1.9 N/m with the mesh and the thickness.", "The moments are sizes, for each element's outermost atoms, however deep those lie. Each is within a sphere whose radius is about 0.4 of its atom's shortest bond, so a change in that bond at the face changes the value by that alone.", "The cut breaks 28.0 Nb–Cr (2.78 to 2.92 Å), 21.5 Nb–Nb (3.01 to 3.12 Å), 6.5 Cr–Cr (2.45 Å) and 6.5 Nb–N (2.17 Å) bonds per nm², for the two new faces together.", "The slab's two sides differ, so its energy and stress are their means, and any pair of numbers is in the order of the terminations.", "The slab is bare and stoichiometric. A learned potential (PET-OMat) chose its cut and starting positions, from which r²SCAN relaxed it, with its middle held. A reconstruction may have been missed, and no other thickness was tried.", "The remaining notes are on the crystal's structure and ground state.", "r²SCAN can give a metal moments that are too large, or that the real one lacks, and can choose the wrong order.", "r²SCAN puts the magnetic metals Cr, Fe and Co too low in energy beside many of their compounds, so this crystal's energy above the hull may be too high."], "values": {"mean_surface_energy_J_per_m2": 2.58, "work_function_eV": [3.9, 3.59], "mean_tensile_surface_stress_averaged_over_directions_N_per_m": 0.8, "outer_atoms_move_out_from_slab_middle_A": [{"Nb": -0.18}, {"Cr": 0.32}], "moment_within_spheres_of_topmost_atoms_μB": [{"Cr": 3.22}, {"Cr": 3.5}], "their_moment_within_spheres_in_the_crystal_μB": [{"Cr": 1.08}, {"Cr": 0.97}]}, "structure": {"origin_choice": 2, "cell": {"a": 11.461}, "sites": [["Nb", "48f", 0.4326, 0.125, 0.125], ["Cr", "16c", 0, 0, 0], ["Cr", "32e", 0.2039, 0.2039, 0.2039], ["N", "16d", 0.5, 0.5, 0.5]], "relaxed_in": "r²SCAN", "starting_structure": "a calculated one from the Materials Project", "slab": {"atoms": 84, "thickness_A": 12.2, "surface_cell": {"a": 8.1, "b": 11.46, "gamma": 90.0}}}, "ground_state": {"method": "r²SCAN", "program": "dft", "energy_above_hull_meV_per_atom": 107, "magnetic_order": "ferrimagnetic"}, "notes_on_the_results": {"notes": ["Another cut of this face gives 2.57 J/m², as the mean of its two sides."]}, "run_times": {"this_property": ["The learned potential PET-OMat, first guess at the structure, which DFT may not use (28 atoms): 6 s on 4 vCPUs (AMD EPYC).", "The learned potential PET-OMat, screening and relaxations of candidate slabs, 4 runs: from 64 s (at most 96 atoms, 1 face) to 2.3 min (at most 113 atoms, 2 faces) on 16 vCPUs, summing to 6.5 min.", "r²SCAN relaxation in a fixed cell (56 atoms, 25 k-points, spin-polarised, cell with vacuum, 8 steps): 32 min on 16 vCPUs (AMD EPYC).", "r²SCAN single point (56 atoms, 49 k-points, spin-polarised, cell with vacuum): 10 min on 16 vCPUs (AMD EPYC).", "r²SCAN single point, 2 runs (28 atoms, spin-polarised): 2.5 min (490 k-points) and 4.6 min (560 k-points) on 16 vCPUs (AMD EPYC).", "r²SCAN relaxation in a fixed cell, 4 runs (spin-polarised, cell with vacuum): from 8.0 min (56 atoms, 25 k-points, 9 steps) to 46 min (84 atoms, 20 k-points, 8 steps) on 16 vCPUs (Intel Xeon), summing to 81 min.", "r²SCAN single point, 5 runs (spin-polarised): from 4.2 min (56 atoms, 49 k-points, cell with vacuum) to 19 min (84 atoms, 35 k-points, cell with vacuum) on 16 vCPUs (Intel Xeon), summing to 43 min.", "Together these used 48 vCPU-hours.", "These runs were for 5 cuts of its faces together."]}}